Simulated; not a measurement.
{"formula": "Zr4CoCu3", "space_group": "Pmm2", "property": "relaxed structure and formation energy", "method": {"name": "r²SCAN", "program": "dft", "known_error": "On magnetic metals in our tests, it missed measured formation enthalpies by 0.08 eV per atom and volumes by 2% on average. Its competing phases and elements may have used any of our builds. Put on one zero, their energies agreed within 0.13 meV per atom in nine of ten, but about one magnetic run in fifty ended in another state."}, "notes": ["A learned potential took the relaxation's first steps, and DFT finished it. No distortion of lower symmetry was looked for, except any that an order of spins or orbitals brings, so the crystal may be unstable against one.", "The hull is built from a list of measured and predicted phases of these elements, in the same method. Most of those were relaxed by a learned potential and then loosely by DFT, which in a few left the potential's cell as it was.", "In our tests the cohesive energies of 22 transition metals missed by 0.4 eV per atom on average, and a compound carries its elements' errors in proportion.", "The states at the Fermi level are averaged over about 0.1 eV.", "A label such as Zr1 counts that element's sites, in the structure's order.", "The formation energy is relative to ω-Zr (lower in r²SCAN than its usual form), ferromagnetic fcc Co (lower in r²SCAN than its usual form) and fcc Cu.", "Our list of phases has no other structure of this formula, so none was compared.", "r²SCAN puts the magnetic metals Cr, Fe and Co too low in energy beside many of their compounds, so one that has been made can seem unstable, most of all where that element is among its competing phases. In our tests, the formation energies of CoSb, Co₂P, Zr₂Co, HfCo₂, FeGe, FeSi and Cr₃Si lay about 0.1 to 0.2 eV per atom above measured ones, but those of Pt's alloys with Cr or Fe (CrPt₃, FePt, FePt₃ and Fe₃Pt) lay about as far below.", "r²SCAN can give a metal moments that are too large, or that the real one lacks, and can choose the wrong order."], "caution": "Some of these results are doubtful; see the notes after them.", "structure": {"cell": {"a": 3.265, "b": 4.16, "c": 10.171}, "sites": [["Zr", "1a", 0, 0, 0], ["Zr", "1b", 0, 0.5, 0.2984], ["Zr", "1c", 0.5, 0, 0.5178], ["Zr", "1d", 0.5, 0.5, 0.7938], ["Co", "1a", 0, 0, 0.7344], ["Cu", "1b", 0, 0.5, 0.5759], ["Cu", "1c", 0.5, 0, 0.2265], ["Cu", "1d", 0.5, 0.5, 0.0775]], "relaxed_in": "r²SCAN", "before_relaxation": {"source": "a calculated one from the Alexandria database", "space_group": "Pmm2", "cell": {"a": 3.289, "b": 4.177, "c": 10.171}, "sites": [["Zr", "1a", 0, 0, 0], ["Zr", "1b", 0, 0.5, 0.3053], ["Zr", "1c", 0.5, 0, 0.5197], ["Zr", "1d", 0.5, 0.5, 0.7966], ["Co", "1a", 0, 0, 0.7392], ["Cu", "1b", 0, 0.5, 0.5803], ["Cu", "1c", 0.5, 0, 0.2296], ["Cu", "1d", 0.5, 0.5, 0.0794]]}}, "values": {"formation_energy_eV_per_atom": -0.167, "energy_above_hull_meV_per_atom": 35, "cohesive_energy_eV_per_atom": 5.06, "band_gap_eV": 0.0, "states_at_fermi_level_per_eV_per_atom": 0.63, "unenhanced_sommerfeld_coefficient_mJ_per_K2_per_mol_of_atoms": 1.48, "density_g_per_cm3": 7.39, "volume_Å3_per_atom": 17.27, "magnetic_order": "antiferromagnetic", "kind_of_order_is_decided_in_this_method": true, "net_moment_μB_per_formula_unit": 0.0, "dimensions_of_bonding": 3, "is_polar": true, "nearest_neighbours_Å": {"Cu–Cu": 2.57, "Co–Cu": 2.63, "Zr–Co": 2.7, "Zr–Cu": 2.71}, "neighbours": {"Zr1": "1 Co at 2.70 Å, 6 Cu (4 at 2.76 and 2 at 2.82 Å) and 6 Zr (2 at 3.27 and 4 at 3.38 Å)", "Zr2": "7 Cu (4 at 2.74, 2 at 2.78 and 1 at 2.82 Å) and 6 Zr (2 at 3.27 and 4 at 3.46 Å)", "Zr3": "5 Cu (4 at 2.71 and 1 at 2.96 Å), 2 Co at 2.74 Å and 8 Zr (2 at 3.27, 4 at 3.46 and 2 at 3.49 Å)", "Zr4": "4 Co at 2.71 Å, 3 Cu (2 at 2.75 and 1 at 2.89 Å) and 6 Zr (2 at 3.27 and 4 at 3.38 Å)", "Co": "2 Cu at 2.63 Å and 7 Zr (1 at 2.70, 4 at 2.71 and 2 at 2.74 Å)", "Cu1": "2 Co at 2.63 Å and 7 Zr (4 at 2.71, 2 at 2.75 and 1 at 2.82 Å)", "Cu2 and Cu3": "4 Cu (2 at 2.57 and 2 at 3.27 Å) and 7 Zr at 2.74 to 2.96 Å"}, "shortest_distances_of_other_pairs_Å": {"Co–Co": 3.27}, "lowest_mixture_of_other_formulas": [{"formula": "Zr7Cu10", "space_group": "Cmce", "share_of_atoms": 0.49, "formation_energy_eV_per_atom": -0.183, "structure_is_from": "the Materials Project"}, {"formula": "Zr2Cu", "space_group": "I4/mmm", "share_of_atoms": 0.26, "formation_energy_eV_per_atom": -0.128, "structure_is_from": "the Materials Project"}, {"formula": "ZrCo", "space_group": "Pm-3m", "share_of_atoms": 0.25, "formation_energy_eV_per_atom": -0.318, "structure_is_from": "the Materials Project"}], "energy_above_that_mixture_meV_per_atom": 35}, "notes_on_the_results": {"notes": ["In a separate calculation of its elastic constants at 0 K, a strain lowered the structure's energy, so it came out mechanically unstable. These values are for it undistorted.", "The relaxed crystal is itself among the listed phases, one from Alexandria."]}, "run_times": {"relaxation_and_ground_state": ["The learned potential PET-OMat, first guess at the structure, which DFT may not use (8 atoms): 12 s on 4 vCPUs (AMD EPYC).", "r²SCAN single point (8 atoms, 72 k-points, spin-polarised): 34 s on 4 vCPUs (AMD EPYC).", "r²SCAN relaxation, 2 runs (spin-polarised): 33 s (8 atoms, 288 k-points, 5 steps) and 95 s (16 atoms, 320 k-points, 4 steps) on 16 vCPUs (AMD EPYC).", "r²SCAN single point, 6 runs (8 atoms, light settings): from 15 s (324 k-points) to 59 s (320 k-points, spin-polarised) on 4 vCPUs (AMD EPYC), summing to 4.6 min.", "r²SCAN single point, 11 runs (spin-polarised): from 24 s (16 atoms, 168 k-points, light settings) to 94 s (32 atoms, 84 k-points, light settings) on 16 vCPUs (AMD EPYC), summing to 7.8 min.", "r²SCAN single point with band energies (16 atoms, 320 k-points, bands at 192 k-points, spin-polarised): 99 s on 16 vCPUs (AMD EPYC).", "Together these used 3.4 vCPU-hours."]}}